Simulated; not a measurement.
{"formula": "Tl3BiSb2Te6", "space_group": "C2/m", "property": "effective masses", "method": {"name": "r²SCAN+rVV10 without spin–orbit coupling or phonons, as the bare bands' conductivity masses, averaged over each edge's carriers at 300 K", "program": "The DFT code and BoltzTraP2 26.3.1", "known_error": "In our tests on two lead chalcogenides, of whose gaps spin–orbit coupling takes much, masses without it were about four times the measured ones or more."}, "notes": ["A carrier's mass is the harmonic mean over directions.", "The distance to the next band is the least at one k-point, among the states within 0.1 eV of the edge.", "A density-of-states mass gives the effective density of states at 300 K, and can lie under the conductivity mass where a band isn't parabolic.", "Coordinates of k are in the reciprocal axes of the conventional cell.", "The remaining notes are on the crystal's structure and ground state.", "The ground state's two gaps alone don't show whether spin–orbit coupling has inverted the bands.", "Without spin–orbit coupling, the gap in r²SCAN+rVV10 of a compound of Pb, Bi or Po can be far wider than the real one, as it is in PbTe and Bi₂Te₃.", "With spin–orbit coupling a gap in r²SCAN+rVV10 is usually too narrow, unless the bands are inverted, so it needn't be nearer the real one than the gap without."], "caution": "Some of these results are doubtful; see the notes after them.", "values": {"electron_mass_mₑ": 0.14, "electron_masses_by_direction_mₑ": {"at 3° from the normal to the ab plane": 0.17, "across that direction": 0.13}, "electron_density_of_states_mass_mₑ": 0.13, "effective_density_of_conduction_states_at_300_K_per_cm3": 1.1e+18, "conduction_bottom_at": "Γ", "distance_to_the_next_conduction_band_eV": 0.51, "hole_mass_mₑ": 0.13, "hole_masses_by_direction_mₑ": {"at 4° from the normal to the ab plane": 0.19, "across that direction": 0.11}, "hole_density_of_states_mass_mₑ": 0.11, "effective_density_of_valence_states_at_300_K_per_cm3": 9.8e+17, "valence_top_at": "Γ", "distance_to_the_next_valence_band_eV": 0.78}, "structure": {"cell": {"a": 7.736, "b": 13.395, "c": 8.231, "beta": 108.23}, "sites": [["Tl", "2a", 0, 0, 0], ["Tl", "4g", 0, 0.3366, 0], ["Bi", "2d", 0, 0.5, 0.5], ["Sb", "4h", 0, 0.1671, 0.5], ["Te", "4i", 0.2342, 0, 0.7206], ["Te", "8j", 0.244, 0.3305, 0.7233]], "relaxed_in": "r²SCAN+rVV10", "starting_structure": "a calculated one from the Alexandria database"}, "ground_state": {"method": "r²SCAN+rVV10", "program": "dft", "energy_above_hull_meV_per_atom": 1, "magnetic_order": "none"}, "notes_on_the_results": {"notes": ["Spin–orbit coupling, which is left out, takes much of HSE06's gap, so the real masses may be far from these, and even several times lighter.", "Spin–orbit coupling may invert these bands, which would make these masses false.", "With spin–orbit coupling the conduction bottom is at the zone-boundary point k = (0, 1, 0), so the electrons' masses may differ from these."]}, "run_times": {"this_property": ["r²SCAN+rVV10 single point with band energies, 6 runs (12 atoms, 63 k-points): from 28 s (bands at 46 k-points) to 47 s (bands at 266 k-points) on 16 vCPUs (Intel Xeon), summing to 3.7 min.", "BoltzTraP2, band interpolation and Boltzmann transport (12 atoms, 2 bands, 726 irreducible k-points): 26 s on 4 vCPUs (AMD EPYC).", "Together these used 61 vCPU-minutes."]}}